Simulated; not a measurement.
{"formula": "Y2ScGe2", "space_group": "P4/mbm", "property": "Bader charges", "method": {"name": "r²SCAN, with Bader's analysis of the density", "program": "our DFT code", "known_error": "In our tests on over 100 crystals, our DFT code's and VASP's mean charges of an element differed by 0.01 e in the median, and by about 0.3 e at most, in perchlorates, where our DFT code's match a calculation with all the electrons."}, "notes": ["A Bader charge is not an oxidation state: in a salt it's usually smaller, and in an alloy it also counts how the atoms share the space.", "Our own script averages the atoms' charges, and gives any maximum of the density on a bond between two like atoms of a non-metal or metalloid to those atoms.", "Electrons between the atoms, as in an electride, count as an atom's unless the density has a maximum there."], "caution": "The crystal's structure or ground state is in some doubt; see the notes after the results.", "values": {"mean_charges_e": {"Y": 1.5, "Sc": 0.85, "Ge": -1.92}, "mean_basin_volumes_Å3": {"Y": 17.4, "Sc": 19.0, "Ge": 30.4}}, "structure": {"cell": {"a": 7.336, "c": 4.261}, "sites": [["Y", "4g", 0.1737, 0.6737, 0], ["Sc", "2b", 0, 0, 0.5], ["Ge", "4h", 0.3724, 0.8724, 0.5]], "relaxed_in": "r²SCAN", "starting_structure": "a calculated one from the Alexandria database"}, "ground_state": {"method": "r²SCAN", "program": "our DFT code", "energy_above_hull_meV_per_atom": 36, "magnetic_order": "ferromagnetic"}, "notes_on_the_results": {"notes": ["The remaining notes are on the crystal's structure and ground state.", "DFT often gives a metal weak moments that the real one lacks, so this one's may not be real."]}, "run_times": {"this_property": ["Our DFT code, r²SCAN single point with Bader charges (10 atoms, 384 k-points, spin-polarised): 26 s on 16 vCPUs (AMD EPYC)."]}}